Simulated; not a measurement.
{"formula": "W2Ru3Ga", "space_group": "P4/mmm", "property": "Mössbauer parameters", "of": {"nucleus": "99Ru"}, "method": {"name": "r²SCAN", "program": "dft", "known_error": "In our tests its isomer shifts missed 11 measured ones by 0.06 mm/s on average, of a range of 1.9."}, "notes": ["The parameters are for atoms at rest. Velocities are for the γ ray of 89.4 keV. The coupling is eQVzz, for the excited level's tabulated quadrupole moment Q of +231 mb (Stone, IAEA, INDC(NDS)-0833, 2021). A site's number counts its element's sites in the structure's order.", "The isomer shift is against Ru metal, from the density at the nucleus by a straight line that is fitted to the measured shifts of 11 sites. Four of those are complex ions, which we calculated in salts of our own choice. We haven't compared this nucleus's calculated couplings with measured ones.", "Spin–orbit coupling is left out, which can move the gradients at and beside W. In our tests it moved some heavy elements' by next to nothing, and Bi's in Bi₂Se₃ by over half."], "values": {"sites": {"Ru1": {"isomer_shift_mm_per_s": 0.0, "quadrupole_coupling_mm_per_s": 0.39, "Vzz_1e21_V_per_m2": 5.04, "asymmetry": 0, "Vzz_axis": "along c"}, "Ru2": {"isomer_shift_mm_per_s": -0.21, "quadrupole_coupling_mm_per_s": 0.29, "Vzz_1e21_V_per_m2": 3.81, "asymmetry": 0, "Vzz_axis": "along c"}}, "mean_isomer_shift_mm_per_s": -0.14}, "structure": {"cell": {"a": 2.89, "c": 10.28}, "sites": [["W", "2g", 0, 0, 0.1772], ["Ru", "1c", 0.5, 0.5, 0], ["Ru", "2h", 0.5, 0.5, 0.344], ["Ga", "1b", 0, 0, 0.5]], "relaxed_in": "r²SCAN", "starting_structure": "a calculated one from the Alexandria database"}, "ground_state": {"method": "r²SCAN", "program": "dft", "energy_above_hull_meV_per_atom": 74, "magnetic_order": "none"}, "notes_on_the_results": {"notes": ["By Löwdin's projections, Ru1's d orbitals hold 7.28 electrons, and dxy + dx²−y² − (dxz + dyz)/2 − dz² is −0.01, with z along the axis of Vzz; Ru2's d orbitals hold 7.40 electrons, and dxy + dx²−y² − (dxz + dyz)/2 − dz² is +0.02, with z along the axis of Vzz. These counts move charge from anions to cations, so they compare only between sites with like neighbours, and to about 0.03 electron. A positive imbalance makes Vzz more positive, but uneven p orbitals, which aren't counted, often outweigh it."]}, "run_times": {"this_property": ["r²SCAN single point with electric field gradients (6 atoms, 4,500 k-points): 14 s on 16 vCPUs (AMD EPYC).", "r²SCAN single point with electric field gradients (6 atoms, 2,312 k-points): 20 s on 4 vCPUs (AMD EPYC).", "r²SCAN single point (6 atoms, 972 k-points): 16 s on 4 vCPUs (AMD EPYC).", "Together these used 6.1 vCPU-minutes."]}}